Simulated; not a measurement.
{"material": "amorphous Si₀.₈Hf₀.₂O₁.₇₁N₀.₁₉ on 3C-SiC", "family": "amorphous insulators on silicon, germanium and other cubic channels", "design": {"channel": "3C-SiC", "host": "Si", "guest": "Hf", "share": 0.2, "nitrogen": 0.1}, "what": "one cell of amorphous Si₀.₈Hf₀.₂O₁.₇₁N₀.₁₉", "formula": "Hf8N8O68Si32", "method": "Quenched from the melt with the learned potential PET-MAD, which also gave the vibrations, and relaxed with its cell in r²SCAN (our DFT code). The gap with vibrations is from one snapshot, so its difference from the gap at rest is noisy. A gap is at Γ. It passes over one filled level for every 20 anions, and up to as many empty ones that are spread over fewer than ten atoms. The optical permittivity is from r²SCAN in VASP.", "check_against_measurements": {"summary": "This method failed its check, against internal photoemission from one group on 12 channels and photoemission from seven groups on silicon. Between channels, a change in the insulator's conduction edge over the channel's valence edge was 0.68 eV off (root mean square), where 0.5 was allowed and predicting no change gives 0.70. A change of insulator was 0.69 eV off for electrons, against 0.64, and 0.87 for holes, against 0.92. Without silica, both were about twice as far off as predicting no change. Against internal photoemission, the conduction edges of insulators other than silica lay 0.5 eV too low on silicon, on average, and 0.5 eV too high on germanium. Barriers for holes were 0.7 eV too high on average, and Al₂O₃'s and HfO₂'s on silicon 0.9 to 2.3 eV too high. Nine of the alloy channels weren't compared, SiGe among them. The channel's gap, which the barrier for electrons subtracts, is unchecked, as are the density, the permittivity and the bonds.", "properties": {}}, "caveats": ["By our own rule, a cell is partly crystallised if its cations' strongest Bragg peak is over half a perfect crystal's. Glassy ones have 0.15 to 0.4 of it, and some lie between.", "The hybrid's gaps of these glasses can miss those of real films by about 2 eV either way. Silica's is 9.9 eV against a measured 8.9 (Afanas'ev and Stesmans, 2000)."], "quench_ps": 13.8, "partly_crystallised": false, "density_g_cm3": 3.55, "optical_permittivity_zz": 2.621, "gap_ev": {"r2scan": 4.845, "hse06": 6.159, "dielectric_dependent_pbe0": 7.942, "dielectric_dependent_pbe0_with_vibrations": 7.417}, "cations": {"Hf": {"anions_around": 6.0, "median_bond_angstrom": 2.12}, "Si": {"anions_around": 4.0, "median_bond_angstrom": 1.631}}, "largest_force_left_ev_angstrom": 0.042, "structure_from_learned_potential": {"lattice_angstrom": [[11.839, 0.0, 0.0], [0.0, 11.839, 0.0], [0.0, 0.0, 11.839]], "sites_fractional": [["O", 0.0733, 0.9622, 0.861], ["Hf", 0.5232, 0.0386, 0.7204], ["N", 0.5263, 0.194, 0.9739], ["O", 0.4889, 0.4107, 0.5814], ["Si", 0.786, 0.2042, 0.7559], ["O", 0.7712, 0.9396, 0.0427], ["Si", 0.0603, 0.7834, 0.3168], ["O", 0.9269, 0.3539, 0.5749], ["Si", 0.6992, 0.4412, 0.7709], ["O", 0.3176, 0.2917, 0.5087], ["O", 0.2571, 0.8328, 0.8695], ["Si", 0.6807, 0.4095, 0.1122], ["O", 0.4974, 0.1211, 0.1947], ["Si", 0.7312, 0.5981, 0.9792], ["O", 0.0421, 0.864, 0.4279], ["O", 0.7311, 0.0979, 0.4169], ["Si", 0.3196, 0.8389, 0.6277], ["Si", 0.3618, 0.4171, 0.5301], ["N", 0.581, 0.5738, 0.4409], ["Si", 0.1005, 0.5325, 0.0381], ["O", 0.2667, 0.0819, 0.5536], ["O", 0.4187, 0.5696, 0.7678], ["O", 0.5718, 0.8418, 0.3882], ["O", 0.5723, 0.4172, 0.8138], ["O", 0.7558, 0.9168, 0.2955], ["Si", 0.8009, 0.0439, 0.3094], ["O", 0.405, 0.1309, 0.3905], ["O", 0.2823, 0.0907, 0.1964], ["Si", 0.0377, 0.5353, 0.3839], ["O", 0.9334, 0.0401, 0.3472], ["O", 0.7039, 0.7047, 0.2603], ["Si", 0.1154, 0.3807, 0.2176], ["O", 0.3733, 0.8736, 0.5073], ["O", 0.0604, 0.4055, 0.3384], ["O", 0.5812, 0.8587, 0.1641], ["O", 0.3599, 0.2798, 0.1134], ["O", 0.3202, 0.6384, 0.1688], ["Si", 0.9724, 0.9788, 0.4642], ["Si", 0.4356, 0.8431, 0.3887], ["N", 0.7953, 0.3392, 0.7985], ["O", 0.2352, 0.4421, 0.2188], ["Si", 0.3674, 0.1637, 0.5168], ["Si", 0.2429, 0.1944, 0.1171], ["O", 0.9462, 0.7727, 0.2432], ["Hf", 0.0556, 0.1229, 0.9083], ["Hf", 0.9929, 0.2098, 0.641], ["Si", 0.6231, 0.4826, 0.3312], ["O", 0.7934, 0.1087, 0.1897], ["O", 0.0328, 0.4429, 0.1199], ["O", 0.4992, 0.5178, 0.2592], ["O", 0.0236, 0.5469, 0.9209], ["Hf", 0.6208, 0.8644, 0.0034], ["O", 0.1371, 0.2516, 0.1841], ["O", 0.9135, 0.1534, 0.7877], ["Si", 0.752, 0.0499, 0.5449], ["Hf", 0.1843, 0.3896, 0.8391], ["O", 0.8538, 0.9567, 0.5345], ["O", 0.3457, 0.3637, 0.8176], ["O", 0.6358, 0.5124, 0.0343], ["O", 0.6797, 0.7192, 0.9541], ["Hf", 0.8884, 0.4122, 0.9425], ["Si", 0.0108, 0.4511, 0.6199], ["O", 0.1984, 0.1633, 0.9925], ["Si", 0.4942, 0.2249, 0.1023], ["Si", 0.2991, 0.5864, 0.703], ["N", 0.8485, 0.5755, 0.0539], ["N", 0.118, 0.6438, 0.3288], ["O", 0.0963, 0.3595, 0.6863], ["O", 0.0592, 0.7486, 0.7955], ["O", 0.7619, 0.5357, 0.8544], ["O", 0.9076, 0.5604, 0.3512], ["O", 0.7876, 0.3466, 0.0578], ["O", 0.6464, 0.3811, 0.4236], ["Si", 0.6529, 0.831, 0.2761], ["Si", 0.3798, 0.8945, 0.8554], ["N", 0.044, 0.0691, 0.5499], ["O", 0.3991, 0.7121, 0.3637], ["O", 0.6474, 0.9978, 0.6121], ["O", 0.2827, 0.4831, 0.6151], ["O", 0.5716, 0.3329, 0.1505], ["Si", 0.8225, 0.0632, 0.0614], ["O", 0.4329, 0.488, 0.9759], ["Si", 0.6309, 0.1278, 0.9193], ["Hf", 0.8495, 0.6392, 0.2162], ["O", 0.4253, 0.8659, 0.7171], ["Si", 0.445, 0.4565, 0.8449], ["N", 0.1951, 0.9075, 0.6703], ["Si", 0.4512, 0.5889, 0.3761], ["O", 0.3881, 0.0281, 0.8305], ["O", 0.4618, 0.8419, 0.9464], ["O", 0.2952, 0.705, 0.6355], ["O", 0.0323, 0.3148, 0.9079], ["Si", 0.1405, 0.8621, 0.8016], ["O", 0.692, 0.477, 0.637], ["O", 0.1334, 0.1396, 0.7312], ["Si", 0.1967, 0.6822, 0.2079], ["O", 0.1191, 0.6523, 0.0948], ["O", 0.3601, 0.4981, 0.4199], ["O", 0.6103, 0.9948, 0.8811], ["O", 0.4633, 0.1479, 0.6118], ["Si", 0.6059, 0.4608, 0.5329], ["O", 0.757, 0.1433, 0.9687], ["O", 0.0598, 0.5281, 0.5192], ["Hf", 0.3668, 0.4827, 0.1251], ["O", 0.2134, 0.4644, 0.9996], ["O", 0.9537, 0.0859, 0.0317], ["Si", 0.3957, 0.067, 0.2701], ["O", 0.6544, 0.1633, 0.7807], ["O", 0.9715, 0.5462, 0.7149], ["O", 0.1709, 0.8166, 0.2358], ["Si", 0.1619, 0.0439, 0.6301], ["O", 0.8015, 0.1643, 0.6191], ["O", 0.7179, 0.4714, 0.2341], ["Si", 0.0605, 0.6128, 0.798], ["O", 0.3951, 0.933, 0.2951], ["N", 0.1895, 0.5595, 0.7881]]}, "structure_after_r2scan": {"lattice_angstrom": [[11.936, -0.026, -0.096], [-0.026, 11.701, -0.063], [-0.096, -0.063, 11.813]], "sites_fractional": [["O", 0.0728, 0.9633, 0.8592], ["Hf", 0.5234, 0.0394, 0.7167], ["N", 0.5298, 0.1935, 0.9762], ["O", 0.4888, 0.4106, 0.5815], ["Si", 0.7855, 0.2011, 0.7596], ["O", 0.7696, 0.94, 0.0453], ["Si", 0.0597, 0.784, 0.3163], ["O", 0.9249, 0.3537, 0.5723], ["Si", 0.6988, 0.4391, 0.7728], ["O", 0.3167, 0.2924, 0.5042], ["O", 0.2585, 0.8392, 0.8704], ["Si", 0.6834, 0.4073, 0.1147], ["O", 0.4972, 0.1187, 0.1963], ["Si", 0.7304, 0.5981, 0.9818], ["O", 0.0402, 0.8639, 0.4289], ["O", 0.731, 0.1012, 0.4176], ["Si", 0.3188, 0.84, 0.6286], ["Si", 0.3623, 0.418, 0.5295], ["N", 0.5826, 0.5714, 0.4415], ["Si", 0.1032, 0.5317, 0.0353], ["O", 0.2625, 0.0853, 0.554], ["O", 0.4183, 0.5696, 0.7715], ["O", 0.5712, 0.8478, 0.3901], ["O", 0.5727, 0.4164, 0.8148], ["O", 0.7545, 0.9195, 0.2955], ["Si", 0.8002, 0.0479, 0.3098], ["O", 0.3957, 0.1289, 0.3857], ["O", 0.2844, 0.0848, 0.1834], ["Si", 0.0395, 0.5342, 0.3817], ["O", 0.9318, 0.0428, 0.3486], ["O", 0.7014, 0.7062, 0.264], ["Si", 0.1166, 0.3791, 0.214], ["O", 0.3742, 0.875, 0.5092], ["O", 0.0608, 0.4034, 0.3337], ["O", 0.5793, 0.8607, 0.1651], ["O", 0.3636, 0.2802, 0.1141], ["O", 0.3204, 0.6416, 0.1709], ["Si", 0.9699, 0.9787, 0.4648], ["Si", 0.4358, 0.8445, 0.3904], ["N", 0.7966, 0.3383, 0.8007], ["O", 0.2343, 0.4443, 0.2164], ["Si", 0.3637, 0.1631, 0.513], ["Si", 0.2466, 0.1951, 0.1116], ["O", 0.9452, 0.7735, 0.243], ["Hf", 0.0518, 0.124, 0.9098], ["Hf", 0.9888, 0.211, 0.6435], ["Si", 0.6216, 0.4783, 0.3314], ["O", 0.7935, 0.1136, 0.1902], ["O", 0.0346, 0.4403, 0.1139], ["O", 0.4983, 0.5151, 0.2591], ["O", 0.0236, 0.5497, 0.9203], ["Hf", 0.619, 0.8656, 0.0049], ["O", 0.142, 0.2489, 0.1812], ["O", 0.9117, 0.1481, 0.7902], ["Si", 0.7504, 0.048, 0.5441], ["Hf", 0.1867, 0.3804, 0.8374], ["O", 0.8516, 0.9548, 0.532], ["O", 0.3475, 0.3602, 0.8167], ["O", 0.6379, 0.5097, 0.0358], ["O", 0.6751, 0.7182, 0.9566], ["Hf", 0.8889, 0.4147, 0.9468], ["Si", 0.0112, 0.4514, 0.6166], ["O", 0.2004, 0.1724, 0.9844], ["Si", 0.4972, 0.2234, 0.1049], ["Si", 0.2986, 0.5852, 0.7062], ["N", 0.8485, 0.5776, 0.0561], ["N", 0.1179, 0.6438, 0.3271], ["O", 0.0956, 0.3592, 0.6834], ["O", 0.0645, 0.748, 0.7929], ["O", 0.7617, 0.5359, 0.8567], ["O", 0.9099, 0.5605, 0.3517], ["O", 0.79, 0.3459, 0.0601], ["O", 0.6438, 0.3758, 0.4236], ["Si", 0.6507, 0.8336, 0.2781], ["Si", 0.3804, 0.9005, 0.8564], ["N", 0.0408, 0.0691, 0.5537], ["O", 0.4018, 0.7117, 0.3657], ["O", 0.6463, 0.9956, 0.6098], ["O", 0.2839, 0.4822, 0.6153], ["O", 0.5774, 0.3295, 0.1563], ["Si", 0.8231, 0.0647, 0.0628], ["O", 0.435, 0.486, 0.9781], ["Si", 0.6319, 0.1271, 0.9195], ["Hf", 0.8457, 0.6402, 0.2199], ["O", 0.4252, 0.8666, 0.7191], ["Si", 0.4461, 0.4546, 0.8462], ["N", 0.1963, 0.91, 0.6704], ["Si", 0.4538, 0.5877, 0.3772], ["O", 0.3911, 0.0346, 0.8277], ["O", 0.4598, 0.8476, 0.9499], ["O", 0.2935, 0.705, 0.639], ["O", 0.0306, 0.3148, 0.905], ["Si", 0.1426, 0.8641, 0.8004], ["O", 0.6916, 0.4737, 0.6388], ["O", 0.1321, 0.1444, 0.7337], ["Si", 0.1974, 0.6839, 0.2092], ["O", 0.1223, 0.6524, 0.0937], ["O", 0.361, 0.4991, 0.4196], ["O", 0.6114, 0.993, 0.8788], ["O", 0.4631, 0.1459, 0.605], ["Si", 0.6055, 0.4578, 0.5333], ["O", 0.759, 0.1429, 0.9665], ["O", 0.0631, 0.5263, 0.5172], ["Hf", 0.3649, 0.4846, 0.1244], ["O", 0.2144, 0.4618, 0.9973], ["O", 0.9536, 0.0862, 0.0342], ["Si", 0.3932, 0.0633, 0.2649], ["O", 0.6529, 0.1643, 0.7805], ["O", 0.9731, 0.5471, 0.7119], ["O", 0.169, 0.8192, 0.2379], ["Si", 0.1607, 0.0474, 0.6315], ["O", 0.7997, 0.1618, 0.6221], ["O", 0.7185, 0.4728, 0.2377], ["Si", 0.0635, 0.6108, 0.7975], ["O", 0.392, 0.929, 0.2933], ["N", 0.1906, 0.5546, 0.79]]}, "run_times": ["r²SCAN and HSE06 on the channel's crystal in our DFT code (8 atoms): 9 s on 16 vCPUs (AMD EPYC).", "melt, quench and vibrations of the glass with PET-MAD, 6 runs (116 atoms): 3,209 to 3,481 s each on 4 vCPUs (AMD EPYC).", "r²SCAN relaxation of the glass in our DFT code, 6 runs (116 atoms): 228 to 942 s each on 16 vCPUs (AMD EPYC, Intel Xeon).", "levels of the glass in our DFT code, once with HSE06 and twice with dielectric-dependent PBE0, 6 runs (116 atoms): 462 to 1,252 s each on 16 vCPUs (AMD EPYC, Intel Xeon).", "melt and quench of the insulator on the channel with PET-MAD, 10 runs (236 atoms): 994 to 2,784 s each on 16 vCPUs (AMD EPYC).", "r²SCAN relaxation of the stack in our DFT code, 10 runs (236 atoms): 103 to 239 s each on 16 vCPUs (AMD EPYC, Intel Xeon)."]}